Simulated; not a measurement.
{"formula": "RuRh2Pt", "space_group": "R-3m", "property": "plasma frequency and Fermi velocity", "method": {"name": "r²SCAN", "program": "The DFT code and BoltzTraP2 26.3.1", "known_error": "In our tests on 28 metals, its plasma frequencies missed the measured ones by 13% in the median and were mostly too high, most of all in the magnets Fe and FeSn, at 1.7 and 2.6 times the measured."}, "notes": ["BoltzTraP2 interpolated the bands from 338 irreducible k-points. The sums over the Fermi surface are at 300 K, without spin–orbit coupling. The plasma frequency is Drude's, unscreened. All electrons are taken to have one mean free path λ, which isn't calculated. Correlations that make electrons heavier are left out."], "values": {"plasma_frequency_eV": 8.02, "rms_fermi_velocity_1e5_m_per_s": 6.12, "resistivity_times_mean_free_path_1e-16_ohm_m2": 4.89, "lowest_plasma_frequency_eV": 5.99, "highest_plasma_frequency_eV": 8.86, "resistivity_times_mean_free_path_along_best_axis_1e-16_ohm_m2": 3.95, "resistivity_times_mean_free_path_along_worst_axis_1e-16_ohm_m2": 9.26}, "structure": {"cell": {"a": 2.701, "c": 26.716}, "sites": [["Ru", "3a", 0, 0, 0], ["Rh", "6c", 0, 0, 0.2537], ["Pt", "3b", 0, 0, 0.5]], "relaxed_in": "r²SCAN", "starting_structure": "a calculated one from the Alexandria database"}, "ground_state": {"method": "r²SCAN", "program": "dft", "energy_above_hull_meV_per_atom": 16, "magnetic_order": "none"}, "notes_on_the_results": {"notes": ["The plasma frequency is 8.86 eV in the ab plane and 5.99 along c, with a root mean square of 8.02. On their own k-mesh, these sums have 0.92 states per eV and atom at the Fermi level.", "The resistivity times λ is 3.95 × 10⁻¹⁶ Ω m² in the ab plane and 9.26 along c, with a harmonic mean of 4.89.", "The remaining notes are on the crystal's structure and ground state.", "The crystal lies 16 meV per atom above another structure of this formula, one from our own calculations in space group P4/mmm."]}, "run_times": {"this_property": ["r²SCAN single point with band energies, 3 runs (4 atoms, 1,024 k-points): from 13 s (bands at 160 k-points) to 21 s (bands at 320 k-points) on 4 vCPUs (Intel Xeon), summing to 47 s.", "BoltzTraP2, band interpolation and Boltzmann transport, 2 runs (4 atoms, 9 bands): 12 s (160 irreducible k-points) and 12 s (338 irreducible k-points) on 4 vCPUs (AMD EPYC).", "Together these used 4.7 vCPU-minutes."]}}